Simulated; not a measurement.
{"film": "CoSi", "face": "CoSi(100)", "precursor": "CoCp(CO)2", "co_reactants": ["SiH2Cl2"], "abbreviations": {"CpH": "cyclopentadiene, C5H6", "Cp": "cyclopentadienyl, C5H5"}, "about": "A calculated cycle of thermal atomic layer deposition (ALD), in growth on one face of the film itself, so it says nothing of nucleation on another material. Its values are calculated, and use a measurement only where they say so. The precursor and the process may never have been tried, and volatility wasn't calculated. * marks an adsorbed species, (g) a gas and (s) a solid. Formulas show which atoms are joined, and no multiple bonds.", "caveat": "In rev-vdW-DF2's tests of this slab with Cl, CO and an adatom, a finer k-mesh than the energies' moved an energy of adsorption by up to 0.008 eV (0.5%), a wider cell (where the site was the same) by 0.005 eV (0.3%), and more held layers by 0.01 eV (0.7%), where the percentages are of those energies' mean size. The clean slab has no moment in rev-vdW-DF2, but r²SCAN+rVV10 has a magnetic state that is 20 meV an atom lower, which isn't used.", "series": ["Thermal ALD on CoSi(100) with SiH2Cl2, in which the metal's precursor changes", "Thermal ALD on CoSi(100) from CoCp(CO)2, in which the co-reactant changes", "Thermal ALD from CoCp(CO)2 and SiH2Cl2, in which the film or its face changes"], "conditions": "CoCp(CO)2 at 10 Pa for 2 s, then SiH2Cl2 at 100 Pa for 10 s, each followed by 5 s in vacuum.", "method": {"slab": "The slab was cut from the crystal at rev-vdW-DF2's lattice (a = 4.419 Å), and is 7.5 Å thick, with its lowest 50% of atoms held and Co and Si outermost. In rev-vdW-DF2 it had the lowest surface energy, by only 1 to 3%, of 29 endings of 6 low-index faces that aren't polar, each in its smallest cell, at chemical potentials midway between those of the film's equilibria with its two neighbouring solids.", "dft": "Plane-wave PAW DFT in our DFT code. Each adsorbed fragment and each step was calculated alone on a slab about 11 to 14 Å wide. Learned potentials proposed poses and paths, and rev-vdW-DF2 gave the structures and the adsorbates' harmonic vibrations. r²SCAN+rVV10, optB88-vdW and RPBE are single points on those. optB88-vdW is close kin to rev-vdW-DF2, so their agreement shows little. RPBE has no dispersion, and can leave a molecule unbound on those structures, which acts as a false barrier to its landing, so its kinetics means little for bulky precursors. r²SCAN+rVV10 would make this slab a magnet, so for states with a moment it ran without spin, and rev-vdW-DF2's change with spin was added. ", "network": "The steps were listed by rule: the loss of each ligand, the scissions of small fragments, chosen transfers of H and of ligands, and the ways to volatile products. A step outside that list may be faster. A metal complex or silane that any of our cycles doses is taken only in the pose in which it lands, even where a step makes it on the face. Some have a form that is lower by 0.2 to about 2 eV, so such a step can be far too slow. A larger ligand breaks down only by the one or two routes that a rough search with the learned potential PET-MAD found easiest, and takes H in one order. That choice matters: for one Ru precursor, adding other cycles' carbon fragments cut the growth 7 to 600 times, and the precursor's own deposition thousands of times.", "rates": "Harmonic transition-state theory, on the adsorbates' own modes less a saddle's lowest, with those under 50 cm⁻¹ raised to that, and ideal gases with their full entropy. There's no tunnelling, and equivalent paths count once. Diffusion and a molecule's landing in its adsorbed state are assumed to have no barrier. An atom joins or leaves a solid, with no barrier, as a bare adatom. On a flat face a lone one usually lies well above the solid, so the last ligand may leave more easily at a real step or island. A metal atom can also do so with one of the face's O, as at a kink, and in a further run with one halogen. Either can give etching, which may or may not be real. Where DFT's layers of a compound film's own elements, or of Al or Zn, gather into islands, atoms also pass straight between those and the solids, which can speed etching as well as growth, though a step's values are a lone adatom's. Other atoms first have to leave theirs.", "simulation": "Our own mean-field rate equations, with 15 sites a nm² and nothing fitted to measurements, ran from the clean face for up to 100 cycles. Residues can go on building up for thousands, so even a growth that isn't marked as still changing may later fall, or stop. By-products never return, one with a metal, Si or B but no C or H leaves no faster than its vapour pressure in that functional allows (where it isn't also a reactant, and the calculated solids and 100 Pa of O2 can make it up; RPBE's is often many powers of ten above the others', and can give false etching), and the face keeps its structure. In a cycle, residues stay on top and block the face, and a solid that their chemical potentials favour is only noted. The precursor was also run by itself, on the steps that all its cycles on this face share, and once more with its metal's carbides, nitrides, oxides and phosphides free to grow and one atomic layer of the film within reach. Any carbon of its own can also become graphite, with no barrier, in a third such run, and in no other. In those three its own O, and its N except on a nitride, are crowded as its other fragments are. No other solid has a surface of its own, so the model can miss the growth of an oxide that ends a real window. The cycles ended sooner only where they repeated exactly, or were very slow to integrate. Any others are marked as still changing if their deposit varied by over 5% plus 0.005 atoms a nm² in the last 30, unless they swing. A swing's mean can depend on the time steps. The metal and each calculated compound of the film's two elements can grow, with no barrier to nucleation or to mixing, though a bare metal atom reaches a compound only through its pure solid, and one atomic layer of the earlier film can react in each cycle, or in the whole of a reactant's run by itself. Many windows rest on that depth. Si or B that nothing takes up stays adsorbed, so its dose limits itself by assumption. Bare foreign adatoms that are under 1e-20 a site name no solid, unless the face also holds islands of them, or bare carbon chains.", "crowding": "A fragment's binding weakens as in DFT's layers of it, or of one with the same two or more atoms other than H, and steeply beyond the densest, which a small cell can make too sharp for a large ligand. Any other, and NH3, is raised by the layer's spreading pressure times its van der Waals footprint, and if it's volatile by at most its binding. Any attraction in DFT's layers is left out, unless single atoms gather into islands. A gas with a calculated vapour pressure counts as volatile above 1e-4 Pa, a sharp switch that can itself start or stop the growth. Only this cycle's own layers lend their curves, so another cycle on this face may crowd the same fragment differently. A molecule that may lie on top of the layer takes almost no room, so one that evaporates slowly can pile up past a layer. A metal complex's saddle is raised as its reactants are, and any other by the mean of its two sides. There are no hydrogen bonds between unlike species, so NH3 and H2O are hindered too much. In 5678 of our rev-vdW-DF2 calculations of a fragment or a saddle in a layer of another, made after this rule was chosen, the mean rise was 0.52 eV, and 0.80 eV by this rule, whose mean error was 0.50 eV (77% of the rises' mean size). 40% of those layers were of O, CO, Cl or F, and 75% on pure metals. A full layer can jam, since a step's products need their whole size in it, which can give a false lack of growth. Growth can be very sensitive to those sizes: making one residue 7% smaller cut one cycle's a hundredfold, and giving fragments that differ only in H their own sizes, in place of one, moved some onsets by over 200 K, in several functionals alike. The model also assumes that H crowds only H, that bare metal atoms crowd only each other, that a co-reactant's own O, N, halogen, Si, B, Al or Zn species crowd only each other (but for O beside a halide or oxide precursor), and that all the rest crowd each other. In DFT's layers those groups do crowd each other. The assumption stands in for a real layer's defects and for reactions on top of it, so the groups' amounts can add up to more than a real face holds. One further run has a single group. Where a layer was calculated in two cells, and its lone fragment binds more strongly in the wider one than in the narrower, that gain is left out, as is any smaller repulsion."}, "checks_against_measurements": ["This model missed our pass mark against published processes (70% of each outcome right, and temperatures within 50 K, better than guessing their median and 75% in order). So did an earlier version, whose cases guided its changes. It ran at its own doses, on flat faces, and is fitted to no case, but wasn't built blind to any. Growth counted, self-limited or not, at any temperature that the paper tried, unless one foreign solid stayed favoured. The figures are rev-vdW-DF2's. Its new cases are too few for a pass. Of 6 processes that grew the metal, it grew it in 3, but all of those are just old cases with one more dose. In 6 that grew an oxide or a nitride, it grew no metal, but nothing else either. For 7 precursors, its temperatures of decomposition were a mean 219 K from the published ones (42% of the absolute temperature; +162 K with its sign), or 120 K (23%; +40 K) if their carbon can become graphite, against 85 K for guessing their median. Many of the published ones are only upper bounds, and one is disputed. On the old cases, which are no test of the changes, it grew the metal in 19 of the 24 that did (RPBE in 4, and rev-vdW-DF2 in 2 if every adsorbate crowds every other), and wrongly in 3 of the 11 that didn't. It was off by 78 K (16%; +58 K) in 18 lowest reported temperatures of growth, against 47 K for guessing, and by 267 K (50%; +255 K) in 8 of decomposition, or 126 K (24%; +37 K) with graphite, against 86 K. Temperatures outside 50 to 650 °C count as those ends, and without graphite 9 of the 15 precursors didn't decompose below 650 °C. Most of the processes that grew the metal burn the ligands of Ru, Rh or Ir, and none confirms the model's growth from a chloride, or of a silicide or an aluminide.", "Against the tabulated enthalpies of 26 whole reactions of 12 precursors (halides, carbonyls and RuO₄), for each molecule of precursor, the mean absolute error was 1.57 eV (47% of the mean size) in rev-vdW-DF2, 1.59 (47%) in r²SCAN+rVV10, 1.94 (57%) in optB88-vdW and 1.76 (52%) in RPBE. Every one was too far uphill in every method, so the methods' spread doesn't show this error. VASP repeated three of them in all but RPBE, and was a further 0.05 to 0.36 eV uphill (2% to 13% of the error). In rev-vdW-DF2, 93 differences between them of over 0.3 eV (5.1 on average) were 15% off, and 95% had the right sign. So rev-vdW-DF2 missed our pass mark (0.5 eV and 15%). For 3 that burn two precursors' ligands, the mean absolute error was 5.53 eV (8.9% of the mean size) in rev-vdW-DF2, 4.46 (7.1%) in r²SCAN+rVV10, 5.67 (9.1%) in optB88-vdW and 4.88 (7.8%) in RPBE. So rev-vdW-DF2 missed our pass mark (the same).", "Against 15 barriers of small molecules on Ru, Rh, Ir and NiAl, derived from measurements (three are those of functionals that match molecular beams, one of them RPBE), the mean absolute error was 0.41 eV (46% of the mean size) in rev-vdW-DF2, 0.50 (55%) in r²SCAN+rVV10, 0.35 (39%) in optB88-vdW and 0.16 (18%) in RPBE. On average rev-vdW-DF2 put the 7 from the gas 0.56 eV (77%) too low, the 5 splittings on the surface 0.29 eV (31%) too low and the 3 recombinations 0.28 eV (22%) too high. In rev-vdW-DF2, 29 differences between them of over 0.2 eV (0.87 on average) were 58% off, and 86% had the right sign. So rev-vdW-DF2 missed our pass mark (0.2 eV and 25%, with differences under 50% off and 85% right in sign). RPBE met it. Trends between faces are barely tested. No measured case had a halogen, a precursor or a large ligand, or was on Mo or a silicide.", "Against 9 binding energies of H, O and small molecules on Ru, Rh and Ir, derived from measurements, the mean absolute error was 0.33 eV (29% of the mean size) in rev-vdW-DF2, 0.49 (43%) in r²SCAN+rVV10, 0.33 (29%) in optB88-vdW and 0.29 (25%) in RPBE. In rev-vdW-DF2, all of them were too strong. RPBE's error is mostly that of NH₃ and two alkanes, which it binds too weakly or not at all. In rev-vdW-DF2, 7 differences between them of over 0.2 eV (0.61 on average) were 25% off, and 100% had the right sign. So rev-vdW-DF2 missed our pass mark (0.2 eV and 25%, with differences under 50% off and 85% right in sign). Trends between faces are barely tested. No measured case had a halogen, a precursor or a large ligand, or was on Mo or a compound."], "this_network": {"fragments": 93, "steps": {"with a saddle": 124, "with no saddle on their lowest proposed path": 5, "with an estimated top": 3, "dropped, since a fragment of theirs falls apart by itself": 1}, "layers": 18}, "how_steps_are_given": "Each functional's list is the reaction energy and the barrier (electronic, in eV), and log10 of the rate constant per second at 200, 300 and 400 °C. All are for the bare face, and count from reactants that lie apart, so crowding changes them. A rate is the constant times each reactant's coverage, and a landing's is for one site at its dose's pressure. The bonds and the prefactor are rev-vdW-DF2's, and the prefactor goes with the electronic barrier at 300 °C. The lists of fastest steps rank only scissions, chosen transfers and desorption, and not additions or most other reverse steps, which may be faster.", "cycle": {"simulation": "rev-vdW-DF2's at 375 °C", "outcome": "self-limited growth, off the film's composition, with solid C favoured", "its last cycle's balance for each Co atom, to two figures, without traces but with side reactions, which an endless supply of gas can make huge": "CoCp(CO)2(g) + 7800 SiH2Cl2(g) → CoSi2(s) + 0.35 CpH(g) + 3 SiHCl3(g) + 7800 SiCl2(g) + 1.6 C2H2(g) + 2 CO(g) + 7800 H2(g) + 0.96 HCl(g)", "route": "One closed route along that cycle's net flows, for one unit of CoSi2. Others run beside it, so its net reaction needn't be the balance.", "net": {"reaction": "CoCp(CO)2(g) + 6 SiH2Cl2(g) → CoSi2(s) + 4 SiHCl3(g) + 5/2 C2H2(g) + 2 CO(g) + 4 H2(g)", "electronic energy, and free energy at 200, 300 and 400 °C with each gas at 1 bar, in eV": {"rev-vdW-DF2": [5.08, 1.31, 0.62, -0.08], "r²SCAN+rVV10": [5.4, 1.63, 0.94, 0.24], "optB88-vdW": [5.19, 1.41, 0.73, 0.03], "RPBE": [5.05, 1.27, 0.59, -0.11]}, "agreement": "The functionals agree on the sign at 300 °C, where they differ by up to 0.35 eV, or 49% of its mean size.", "by_other_methods": {"about": "Enthalpy at 298 K, partly from measurement. The gases and the solid's free atoms are in each method, in Gaussians, with rev-vdW-DF2's vibrations. The atoms condense by their elements' measured enthalpies of sublimation (CRC Handbook, 2000), and a compound forms from its elements in rev-vdW-DF2. It has no spin–orbit coupling, whose lowering of a heavy atom would put deposition further downhill. No rate or simulation uses it. Against the tabulated enthalpies of 12 reductions of gaseous halides and oxides by H₂, the mean absolute error was 0.46 eV (20% of the mean size) in ωB97M-V, 0.55 (23%) in ωB97M(2) and 0.35 (15%) in CCSD(T). So ωB97M-V missed our pass mark (0.5 eV and 15%). On the 26 reactions by which the slabs' methods were checked, the mean absolute error was 0.72 eV (21% of the mean size) in ωB97M-V, 0.85 (25%) in ωB97M(2) and 0.32 (9.4%) in CCSD(T). On the 3 that burn ligands, the mean absolute error was 1.68 eV (2.7% of the mean size) in ωB97M-V, 1.68 (2.7%) in ωB97M(2) and 0.32 (2.1%) in CCSD(T) (on the 1 that gave a value). No scored case had Rh or Ir. The double hybrid ωB97M(2) can break down on Ni and Co complexes: it gives 4.0 eV for Ni(CO)4 → Ni + 4 CO, over twice CCSD(T)'s 1.9. No scored case had Co.", "enthalpy_at_25_°C_eV": {"ωB97M-V": 2.76, "ωB97M(2)": 5.7}}}, "doses": [{"dose": "CoCp(CO)2", "sum": "CoCp(CO)2(g) + 1/2 C2* + Si* → CoSi(s) + 3/2 C2H2(g) + CHCHC* + 2 CO(g)", "steps": [{"step": "CoCp(CO)2(g) → CoCp(CO)2*", "rev-vdW-DF2": [-2.22, 0.0, 3.8, 3.7, 3.7], "r²SCAN+rVV10": [-2.5, 0.0, 3.8, 3.7, 3.7], "optB88-vdW": [-2.27, 0.0, 3.8, 3.7, 3.7], "RPBE": [-0.79, 0.0, 3.8, 3.7, 3.7]}, {"step": "CoCp(CO)2* → CoCp(CO)* + CO*", "rev-vdW-DF2": [-1.27, 0.24, 10.6, 10.9, 11.2], "r²SCAN+rVV10": [-1.41, 0.32, 9.7, 10.2, 10.6], "optB88-vdW": [-1.16, 0.36, 9.3, 9.9, 10.3], "RPBE": [-1.19, 0.53, 7.5, 8.4, 9.0], "bonds_at_the_saddle": "Co–C 2.40 Å", "log10_prefactor": 13.1}, {"step": "CoCp(CO)* → Co(Cp)* + CO*", "rev-vdW-DF2": [-0.64, 0.2, 10.7, 11.0, 11.3], "r²SCAN+rVV10": [-0.68, 0.31, 9.5, 10.0, 10.4], "optB88-vdW": [-0.66, 0.2, 10.6, 11.0, 11.3], "RPBE": [-0.76, 0.36, 8.9, 9.6, 10.1], "bonds_at_the_saddle": "Co–C 2.27 Å", "log10_prefactor": 12.8}, {"step": "Co(Cp)* → Co(cyclo[CCHCHCHCH])* + H*", "rev-vdW-DF2": [0.63, 0.87, 4.4, 5.8, 6.8], "r²SCAN+rVV10": [0.63, 0.87, 4.5, 5.9, 6.9], "optB88-vdW": [0.67, 0.96, 3.6, 5.1, 6.2], "RPBE": [0.76, 1.04, 2.7, 4.4, 5.6], "bonds_at_the_saddle": "C–H 1.75 Å", "log10_prefactor": 13.5}, {"step": "Co(cyclo[CCHCHCHCH])* → Co* + cyclo[CCHCHCHCH]*", "note": "Its lowest proposed path had no saddle. Any further barrier is the height of a pose on that path over the lowest one.", "rev-vdW-DF2": [1.32, 2.02, -6.6, -2.8, -0.1], "r²SCAN+rVV10": [1.53, 2.31, -9.6, -5.3, -2.3], "optB88-vdW": [1.29, 1.92, -5.5, -1.9, 0.6], "RPBE": [1.28, 1.76, -3.8, -0.5, 1.9], "log10_prefactor": 15.0}, {"step": "cyclo[CCHCHCHCH]* → cyclo[CCCHCHCH]* + H*", "rev-vdW-DF2": [0.58, 0.73, 7.0, 8.0, 8.8], "r²SCAN+rVV10": [0.56, 0.69, 7.5, 8.4, 9.1], "optB88-vdW": [0.7, 0.89, 5.3, 6.6, 7.6], "RPBE": [0.79, 1.02, 3.9, 5.5, 6.6], "bonds_at_the_saddle": "C–H 1.80 Å", "log10_prefactor": 14.5}, {"step": "cyclo[CCCHCHCH]* → CHCHCCCH*", "rev-vdW-DF2": [0.08, 1.25, 0.6, 2.8, 4.4], "r²SCAN+rVV10": [0.0, 1.3, 0.1, 2.4, 4.0], "optB88-vdW": [0.1, 1.31, 0.0, 2.4, 4.0], "RPBE": [0.04, 1.34, -0.3, 2.1, 3.8], "bonds_at_the_saddle": "C–C 2.25 Å", "log10_prefactor": 13.9}, {"step": "CHCHCCCH* → CHCHC* + CHC*", "rev-vdW-DF2": [0.75, 1.19, 1.1, 3.3, 4.8], "r²SCAN+rVV10": [0.73, 1.21, 0.9, 3.1, 4.7], "optB88-vdW": [0.63, 1.11, 2.0, 4.0, 5.4], "RPBE": [0.61, 1.19, 1.1, 3.3, 4.8], "bonds_at_the_saddle": "C–C 2.17 Å", "log10_prefactor": 13.8}, {"step": "C2* + H* → CHC*", "times": "1/2", "rev-vdW-DF2": [-0.45, 0.38, 9.4, 10.1, 10.6], "r²SCAN+rVV10": [-0.34, 0.38, 9.4, 10.1, 10.6], "optB88-vdW": [-0.58, 0.42, 9.0, 9.8, 10.3], "RPBE": [-0.64, 0.43, 8.8, 9.6, 10.2], "bonds_at_the_saddle": "C–H 1.66 Å", "log10_prefactor": 13.4}, {"step": "CHC* + H* → C2H2*", "times": "3/2", "rev-vdW-DF2": [-0.6, 0.18, 10.6, 10.9, 11.1], "r²SCAN+rVV10": [-0.57, 0.17, 10.8, 11.1, 11.3], "optB88-vdW": [-0.53, 0.3, 9.3, 9.9, 10.3], "RPBE": [-0.45, 0.52, 7.1, 8.0, 8.7], "bonds_at_the_saddle": "C–H 1.78 Å", "log10_prefactor": 12.5}, {"step": "C2H2* → C2H2(g)", "times": "3/2", "rev-vdW-DF2": [2.07, 2.07, -4.1, -0.4, 2.2], "r²SCAN+rVV10": [2.26, 2.26, -6.2, -2.1, 0.7], "optB88-vdW": [1.93, 1.93, -2.7, 0.8, 3.2], "RPBE": [1.34, 1.34, 3.7, 6.0, 7.7], "log10_prefactor": 17.8}, {"step": "CO* → CO(g)", "times": "2", "rev-vdW-DF2": [2.08, 2.08, -5.6, -1.9, 0.6], "r²SCAN+rVV10": [2.26, 2.26, -7.5, -3.5, -0.7], "optB88-vdW": [2.04, 2.04, -5.2, -1.6, 0.9], "RPBE": [1.72, 1.72, -1.7, 1.3, 3.4], "log10_prefactor": 16.4}, {"step": "Co* → Co(s)", "note": "r²SCAN+rVV10's energy is left out, since the adatom's borrowed change with spin wouldn't cancel against the solid's own. That functional's simulation still uses it.", "reaction_energy_eV": {"rev-vdW-DF2": -1.12, "optB88-vdW": -1.08, "RPBE": -0.96}}, {"step": "1/2 Co(s) + Si* → 1/2 CoSi2(s)", "times": "2", "reaction_energy_eV": {"rev-vdW-DF2": -0.59, "r²SCAN+rVV10": -0.55, "optB88-vdW": -0.58, "RPBE": -0.57}}, {"step": "CoSi2(s) → CoSi(s) + Si*", "reaction_energy_eV": {"rev-vdW-DF2": 0.09, "r²SCAN+rVV10": 0.16, "optB88-vdW": 0.17, "RPBE": 0.09}}]}, {"dose": "SiH2Cl2", "sum": "CoSi(s) + 6 SiH2Cl2(g) + CHCHC* → CoSi2(s) + 4 SiHCl3(g) + C2H2(g) + 4 H2(g) + 1/2 C2* + Si*", "steps": [{"step": "SiH2Cl2(g) → SiH2Cl2*", "times": "6", "rev-vdW-DF2": [-1.66, 0.0, 4.9, 4.9, 4.8], "r²SCAN+rVV10": [-1.88, 0.0, 4.9, 4.9, 4.8], "optB88-vdW": [-1.6, 0.0, 4.9, 4.9, 4.8], "RPBE": [-0.72, 0.0, 4.9, 4.9, 4.8]}, {"step": "SiH2Cl2* → SiHCl2* + H*", "times": "6", "rev-vdW-DF2": [-0.08, 0.3, 10.6, 11.1, 11.4], "r²SCAN+rVV10": [-0.15, 0.34, 10.2, 10.8, 11.2], "optB88-vdW": [0.06, 0.33, 10.3, 10.8, 11.2], "RPBE": [0.02, 0.32, 10.4, 10.9, 11.3], "bonds_at_the_saddle": "Si–H 2.65 Å", "log10_prefactor": 13.7}, {"step": "SiHCl2* → SiHCl* + Cl*", "times": "2", "rev-vdW-DF2": [0.13, 0.19, 10.7, 11.1, 11.3], "r²SCAN+rVV10": [0.16, 0.19, 10.8, 11.1, 11.4], "optB88-vdW": [0.11, 0.2, 10.7, 11.0, 11.3], "RPBE": [0.15, 0.2, 10.7, 11.0, 11.3], "bonds_at_the_saddle": "Si–Cl 2.82 Å", "log10_prefactor": 12.8}, {"step": "SiHCl2* → SiCl2* + H*", "times": "4", "rev-vdW-DF2": [0.27, 0.27, 10.7, 11.2, 11.6], "r²SCAN+rVV10": [0.32, 0.32, 10.1, 10.7, 11.2], "optB88-vdW": [0.25, 0.25, 10.8, 11.3, 11.7], "RPBE": [0.26, 0.26, 10.8, 11.3, 11.7], "bonds_at_the_saddle": "Si–H 2.22 Å", "log10_prefactor": 13.6}, {"step": "CHCHC* → CHC* + CH*", "rev-vdW-DF2": [0.82, 1.8, -5.2, -1.9, 0.4], "r²SCAN+rVV10": [0.73, 1.83, -5.5, -2.2, 0.2], "optB88-vdW": [0.71, 1.74, -4.5, -1.4, 0.9], "RPBE": [0.78, 1.8, -5.1, -1.9, 0.4], "bonds_at_the_saddle": "C–C 1.90 Å", "log10_prefactor": 13.9}, {"step": "SiHCl* → SiCl* + H*", "times": "2", "rev-vdW-DF2": [0.07, 0.26, 10.9, 11.3, 11.6], "r²SCAN+rVV10": [0.17, 0.22, 11.2, 11.6, 11.9], "optB88-vdW": [0.08, 0.28, 10.7, 11.2, 11.5], "RPBE": [0.1, 0.15, 12.0, 12.3, 12.5], "bonds_at_the_saddle": "Si–H 2.40 Å", "log10_prefactor": 13.6}, {"step": "SiCl* → Cl* + Si*", "times": "2", "rev-vdW-DF2": [0.03, 0.09, 11.6, 11.8, 11.9], "r²SCAN+rVV10": [-0.03, 0.1, 11.5, 11.7, 11.8], "optB88-vdW": [0.04, 0.09, 11.7, 11.8, 11.9], "RPBE": [-0.03, 0.09, 11.7, 11.8, 11.9], "bonds_at_the_saddle": "Si–Cl 3.07 Å", "log10_prefactor": 12.6}, {"step": "SiCl2* + Cl* → SiCl3*", "times": "4", "rev-vdW-DF2": [-0.05, 0.07, 12.1, 12.2, 12.3], "r²SCAN+rVV10": [0.08, 0.17, 11.0, 11.3, 11.5], "optB88-vdW": [-0.19, 0.0, 13.0, 13.1, 13.1], "RPBE": [-0.22, 0.0, 13.0, 13.1, 13.1], "bonds_at_the_saddle": "Cl–Si 2.69 Å", "log10_prefactor": 12.8}, {"step": "CHC* → C2* + H*", "times": "1/2", "rev-vdW-DF2": [0.45, 0.83, 5.3, 6.6, 7.5], "r²SCAN+rVV10": [0.34, 0.72, 6.4, 7.6, 8.4], "optB88-vdW": [0.58, 1.0, 3.5, 5.1, 6.3], "RPBE": [0.64, 1.08, 2.6, 4.4, 5.7], "bonds_at_the_saddle": "C–H 1.66 Å", "log10_prefactor": 13.9}, {"step": "SiCl3* + H* → SiHCl3*", "times": "4", "note": "In DFT further bonds parted beyond its top.", "rev-vdW-DF2": [7.7, 8.7, 9.3], "r²SCAN+rVV10": [0.49, 0.49, 7.4, 8.4, 9.2], "optB88-vdW": [0.45, 0.6, 6.5, 7.6, 8.4], "RPBE": [0.65, 0.68, 5.5, 6.8, 7.7], "bonds_at_the_saddle": "Si–H 2.49 Å", "log10_prefactor": 12.8}, {"step": "SiHCl3* → SiHCl3(g)", "times": "4", "rev-vdW-DF2": [4.6, 6.6, 8.0], "r²SCAN+rVV10": [1.27, 1.27, 3.8, 6.0, 7.5], "optB88-vdW": [1.19, 1.19, 4.6, 6.6, 8.0], "RPBE": [-0.01, 0.0, 13.0, 13.1, 13.1], "log10_prefactor": 17.1}, {"step": "CHC* + H* → C2H2*", "times": "1/2", "values": "as above"}, {"step": "CoSi(s) + Si* → CoSi2(s)", "reaction_energy_eV": {"rev-vdW-DF2": -0.09, "r²SCAN+rVV10": -0.16, "optB88-vdW": -0.17, "RPBE": -0.09}}, {"step": "2 CH* → C2H2*", "times": "1/2", "rev-vdW-DF2": [-0.08, 1.26, 0.0, 2.3, 3.9], "r²SCAN+rVV10": [0.16, 1.41, -1.7, 0.9, 2.7], "optB88-vdW": [-0.03, 1.32, -0.7, 1.7, 3.4], "RPBE": [-0.23, 1.24, 0.2, 2.4, 4.0], "bonds_at_the_saddle": "C–C 2.10 Å", "log10_prefactor": 13.3}, {"step": "C2H2* → C2H2(g)", "values": "as above"}, {"step": "2 H* → H2*", "times": "4", "rev-vdW-DF2": [-0.21, 0.22, 11.6, 12.0, 12.3], "r²SCAN+rVV10": [-0.26, 0.16, 12.2, 12.5, 12.7], "optB88-vdW": [-0.2, 0.26, 11.1, 11.6, 11.9], "RPBE": [-0.21, 0.26, 11.1, 11.6, 11.9], "bonds_at_the_saddle": "H–H 1.97 Å", "log10_prefactor": 13.9}, {"step": "H2* → H2(g)", "times": "4", "rev-vdW-DF2": [0.66, 0.66, 8.5, 9.6, 10.3], "r²SCAN+rVV10": [0.83, 0.83, 6.6, 8.0, 9.0], "optB88-vdW": [0.59, 0.59, 9.2, 10.2, 10.8], "RPBE": [0.44, 0.44, 10.8, 11.5, 11.9], "log10_prefactor": 15.3}]}]}, "competing_reactions": {"fastest_steps_of_each_reactant_and_ligand": {"CoCp(CO)2*": [{"step": "CoCp(CO)2* → Co(cyclo[CCHCHCHCH])(CO)2* + H*", "rev-vdW-DF2": [-0.24, 0.12, 12.7, 12.7, 12.7], "r²SCAN+rVV10": [-0.3, 0.07, 13.0, 13.1, 13.0], "optB88-vdW": [-0.17, 0.24, 11.4, 11.6, 11.8], "RPBE": [-0.13, 0.34, 10.4, 10.8, 11.1], "bonds_at_the_saddle": "C–H 1.51 Å", "log10_prefactor": 13.7}, {"step": "CoCp(CO)2* → CoCp(CO)* + CO*", "values": "as above"}, {"step": "CoCp(CO)2* → Co(CO)2* + (Cp)*", "note": "Its lowest proposed path only rose, with no saddle, so the barrier is a lower bound for that path.", "rev-vdW-DF2": [0.7, 6.1, 7.2, 8.1], "r²SCAN+rVV10": [-0.35, 0.83, 4.7, 6.1, 7.1], "optB88-vdW": [-0.43, 0.66, 6.5, 7.5, 8.3], "RPBE": [-0.38, 0.86, 4.4, 5.9, 6.9], "log10_prefactor": 13.4}, {"step": "CoCp(CO)2* → CoCp(CO)2(g)", "rev-vdW-DF2": [2.22, 2.22, -4.8, -0.8, 2.0], "r²SCAN+rVV10": [2.5, 2.5, -7.7, -3.2, -0.1], "optB88-vdW": [2.27, 2.27, -5.3, 1.6], "RPBE": [0.79, 0.79, 10.5, 11.8, 12.7], "log10_prefactor": 18.7}], "SiH2Cl2*": [{"step": "SiH2Cl2* → SiHCl2* + H*", "values": "as above"}, {"step": "SiH2Cl2* → SiH2Cl* + Cl*", "rev-vdW-DF2": [-0.2, 0.42, 8.5, 9.3, 9.9], "r²SCAN+rVV10": [-0.28, 8.1, 9.0, 9.6], "optB88-vdW": [-0.08, 0.41, 8.7, 9.4, 10.0], "RPBE": [-0.05, 0.38, 9.0, 9.7, 10.2], "bonds_at_the_saddle": "Si–Cl 2.92 Å", "log10_prefactor": 13.0}, {"step": "SiH2Cl2* → SiH2Cl2(g)", "rev-vdW-DF2": [1.66, 1.66, -0.3, 2.7, 4.7], "r²SCAN+rVV10": [1.88, 1.88, -2.5, 0.8, 3.2], "optB88-vdW": [1.6, 1.6, 0.4, 3.2, 5.2], "RPBE": [0.72, 0.72, 9.8, 11.0, 11.8], "log10_prefactor": 17.3}], "(Cp)*": [{"step": "(Cp)* → cyclo[CCHCHCHCH]* + H*", "rev-vdW-DF2": [0.32, 1.12, 2.5, 4.3, 5.6], "r²SCAN+rVV10": [0.24, 1.03, 3.4, 5.1, 6.2], "optB88-vdW": [0.4, 1.32, 0.3, 2.5, 4.0], "RPBE": [0.44, 1.47, 3.0], "bonds_at_the_saddle": "C–H 1.81 Å", "log10_prefactor": 14.1}, {"step": "(Cp)* → CHCHCHCHCH*", "rev-vdW-DF2": [0.24, 1.07, 2.2, 4.1, 5.4], "r²SCAN+rVV10": [0.14, 1.08, 2.1, 4.0, 5.4], "optB88-vdW": [0.25, 1.09, 2.0, 3.9, 5.3], "RPBE": [0.38, 1.15, 1.4, 3.4, 4.8], "bonds_at_the_saddle": "C–C 2.30 Å", "log10_prefactor": 13.5}], "CO*": [{"step": "CO* → CO(g)", "values": "as above"}, {"step": "CO* → C* + O*", "rev-vdW-DF2": [1.45, 2.74, -16.5, -11.6, -8.1], "r²SCAN+rVV10": [1.52, 2.84, -17.6, -12.5, -8.9], "optB88-vdW": [1.36, 2.79, -17.1, -12.0, -8.5], "RPBE": [2.04, 3.03, -19.7, -14.2, -10.3], "bonds_at_the_saddle": "C–O 1.86 Å", "log10_prefactor": 12.5}]}, "the_precursor_alone": {"about": "One dose and purge of the precursor on the clean face at 400 °C, in rev-vdW-DF2's simulation.", "gases_given_off_less_taken_up_per_nm2": {"CO(g)": 8.4, "CoCp(CO)2(g)": -4.2, "H2(g)": 3.5, "C2H2(g)": 2.4}, "left_on_each_nm2": {"C2*": 1.1, "cyclo[CCCHCHCH]*": 0.4, "CHCHCCCH*": 0.35, "CHCHCHC*": 0.14}, "one_of_its_routes": "CoSi(s) + CoCp(CO)2(g) → Co2Si(s) + C2H2(g) + CHCHC* + 2 CO(g) + 1/2 H2(g)", "steps": [{"step": "CoCp(CO)2(g) → CoCp(CO)2*", "values": "as above"}, {"step": "CoCp(CO)2* → CoCp(CO)* + CO*", "values": "as above"}, {"step": "CoCp(CO)* → Co(Cp)* + CO*", "values": "as above"}, {"step": "Co(Cp)* → Co(cyclo[CCHCHCHCH])* + H*", "values": "as above"}, {"step": "Co(cyclo[CCHCHCHCH])* → Co* + cyclo[CCHCHCHCH]*", "values": "as above"}, {"step": "cyclo[CCHCHCHCH]* → cyclo[CCCHCHCH]* + H*", "values": "as above"}, {"step": "cyclo[CCCHCHCH]* → CHCHCCCH*", "values": "as above"}, {"step": "CHCHCCCH* → CHCHC* + CHC*", "values": "as above"}, {"step": "CHC* + H* → C2H2*", "values": "as above"}, {"step": "C2H2* → C2H2(g)", "values": "as above"}, {"step": "CO* → CO(g)", "times": "2", "values": "as above"}, {"step": "2 H* → H2*", "times": "1/2", "values": "as above"}, {"step": "H2* → H2(g)", "times": "1/2", "values": "as above"}, {"step": "Co* → Co(s)", "values": "as above"}, {"step": "2 CoSi(s) → Co2Si(s) + Si*", "reaction_energy_eV": {"rev-vdW-DF2": 0.94, "r²SCAN+rVV10": 0.9, "optB88-vdW": 0.84, "RPBE": 0.96}}, {"step": "Co(s) + Si* → CoSi(s)", "reaction_energy_eV": {"rev-vdW-DF2": -1.09, "r²SCAN+rVV10": -0.94, "optB88-vdW": -1.0, "RPBE": -1.05}}]}, "by_thermodynamics": {"about": "Each reactant's most favourable overall reaction by itself or with the film, whatever its rate, among the calculated solids and this network's gases, by rev-vdW-DF2's free energy at 300 °C.", "CoCp(CO)2": {"reaction": "3 CoSi(s) + CoCp(CO)2(g) → 2 Co2Si(s) + SiO2(s) + 23/4 C(s) + 5/4 CH4(g)", "electronic energy, and free energy at 200, 300 and 400 °C with each gas at 1 bar, in eV": {"rev-vdW-DF2": [-7.04, -6.59, -6.5, -6.4], "r²SCAN+rVV10": [-7.79, -7.34, -7.25, -7.15], "optB88-vdW": [-7.5, -7.05, -6.96, -6.86], "RPBE": [-5.27, -4.82, -4.73, -4.63]}, "agreement": "The functionals agree on the sign at 300 °C, where they differ by up to 2.52 eV, or 40% of its mean size."}, "SiH2Cl2": {"reaction": "1/2 CoSi(s) + SiH2Cl2(g) → 1/2 CoSi2(s) + 1/2 SiCl4(g) + H2(g)", "electronic energy, and free energy at 200, 300 and 400 °C with each gas at 1 bar, in eV": {"rev-vdW-DF2": [-0.19, -0.37, -0.4, -0.44], "r²SCAN+rVV10": [-0.21, -0.4, -0.43], "optB88-vdW": [-0.14, -0.33, -0.36, -0.39], "RPBE": [-0.03, -0.21, -0.24, -0.27]}}}, "decomposition_in_the_gas": {"method": "Single points in Gaussian bases in our DFT code, on PBE0-D3(BJ) structures, for the single steps that a search with the learned potential OrbMol-v2 found likeliest. Saddles have transition-state theory's rates, and bonds that break without one a ceiling, from rejoining at every collision. The rates are for 10 Pa of the vapour in 100 Pa of N2, and are forward ones alone, so less is lost where the products rejoin. Surfaces, chains and routes of several steps aren't counted, and can be far faster. Against 5 measured rates of silanes' and aluminium alkyls' eliminations at high pressure, the rates were off by a mean factor of 18.1 in ωB97M-V, 19.8 in PBE0-D3(BJ) and 86.0 in r²SCAN-D4. As free-energy barriers, in ωB97M-V, 8 differences between them of over 0.2 eV (0.68 on average) were 29% off, and 100% had the right sign. So ωB97M-V missed our pass mark (tenfold, with differences under 50% off and 85% right in sign). No transition metal's rate was checked, nor the slowing at low pressure. These rates aren't in the simulation.", "CoCp(CO)2": {"fastest_at_400_°C": "CoCp(CO)2 → CoCp(CO) + CO", "doubts": ["Some of these results are doubtful; see the notes after them."], "log10 of a ceiling on the calculated channels' forward rate per second at 200, 300 and 400 °C": {"ωB97M-V": [4.1, 5.4, 6.0], "PBE0-D3(BJ)": [2.8, 4.5, 5.5], "r²SCAN-D4": [-2.6, 1.0, 3.4], "ωB97M(2)": [-14.5, -8.8, -4.8], "CCSD(T)": [-1.1, 2.2, 4.2]}, "notes_on_the_results": {"doubts": ["The fastest channel, CoCp(CO)2 → CoCp(CO) + CO, needs a change of spin, so its real rate may be lower by many powers of ten.", "ωB97M-V's energy of CoCp(CO)2 → CoCp(CO) + CO is 66 kJ/mol below CCSD(T)'s 187 (both electronic), so the main value is unsure.", "The energy of CoCp(CO)2 → CoCp(CO) + CO by ωB97M(2) lies 108 kJ/mol outside the other functionals' 121 to 201 (all electronic). Either side may be wrong."]}}, "SiH2Cl2": {"fastest_at_400_°C": "SiH2Cl2 → SiHCl + HCl", "log10 of the calculated channels' forward rate per second at 200, 300 and 400 °C": {"ωB97M-V": [-18.9, -13.3, -9.4], "PBE0-D3(BJ)": [-17.4, -12.1, -8.4], "r²SCAN-D4": [-18.2, -12.7, -8.9], "ωB97M(2)": [-19.7, -14.0, -10.0], "CCSD(T)": [-19.3, -13.6, -9.7]}}}}, "simulated_growth": {"about": "Simulated every 25 °C. Growth is the metal's atoms a nm² in the last cycle, and counts from 0.15. It's unlimited, as in chemical vapour deposition, if it's over 30 or if a dose of the precursor by itself still deposits over a quarter as much after 200 to 1,900 s of it, on the shared steps, which lack any traps or routes that this cycle's add. That deposit may then still be changing, by tenfold or more. What one reactant deposits otherwise is named at about that share, and etching is a net loss of the metal. Such rates assume an endless supply of gas. Self-limited growth needn't be saturated, since the cycle may clear the residues that stop a reactant by itself. A window is where growth is self-limited, the metal's share of the deposit is within 9 at.% of the film's, the precursor doesn't go on depositing with its residues, and no foreign solid is named. One is named only if it's favoured at the end of every dose (in unlimited growth, of the precursor's), among the elements and the incomplete set of compounds, nearly all binary, that were calculated. The face also has to hold over one atom a nm² of each of its foreign elements, even if only in whole ligands, so a solid may be favoured within a window too. Of several, the one that gains most for each of its atoms is named, though another may be more stable. Where the cycles swing, and no solid passes that test in all of them, one that passes it in over half of them is named. Wherever growth passed those tests as self-limited, up to five cycles were also run with the precursor's dose 100 times as long, and likewise with that of any co-reactant with Al or Zn. The precursor's part of a deposit is its metal, and that co-reactant's is all the rest. Unless that part was then under 4.5 atoms a nm², or under 7.5 times the usual growth, whole runs followed with the dose 10 and 100 times as long, and one that swings gives its mean. A rise from one length to the next is steep if each usual dose's length adds over 0.15 atoms a nm², and over a quarter of the usual growth. Growth doesn't count as self-limited where that part passes 45 atoms a nm² (80 for the precursor on a metal, with a co-reactant of Si or B, or with one of Al or Zn where the precursor alone deposits under 0.15) with or after a steep rise, even if it then levels off. Where the hundredfold dose gave under 45, but over 13.5 and over 22.5 times the usual growth, a dose 1,000 times as long was run too, which counts only if its own rise is steep. All those runs start from the clean face, which a longer dose can poison sooner, so a rise can be missed. The amounts are given up to 400 °C, and not for the further runs. All four functionals put every checked deposition from a halide, a carbonyl or RuO4 too far uphill, by about half of its enthalpy's mean size, so a lack of growth, or etching, may be false even where they agree.", "doubt": "Any metal from the precursor by itself grows at this compound face's rates, though it would soon cover the face, so such growth may be false. The precursor's carbon has no sink in the model's main runs, so any that stays shuts the face, and limits the growth by assumption. A lack of deposition by the precursor alone, or a window's upper end, is therefore no sign that it's stable. In the other limit, if its carbon can also become graphite with no barrier, which may be too easy, the precursor alone first goes on depositing at 425 °C in rev-vdW-DF2. Only bare C atoms and chains become graphite, so any other fragments can jam the face, and delay that by over 100 K. ", "rev-vdW-DF2": {"outcomes": {"50 °C": "no growth of CoSi", "75 °C": "no growth of CoSi, with solid SiC favoured", "100 to 325 °C": "no growth of CoSi, with solid C favoured", "350 to 550 °C": "self-limited growth, off the film's composition, with solid C favoured", "575 to 650 °C": "self-limited growth, off the film's composition, with solid C favoured; a dose converts or removes nearly all of the main solid within reach, so the amounts may depend on that assumed depth"}, "°C": [100, 150, 200, 250, 300, 350, 400], "Co in a cycle": [0, 0, 0, 0, 0.073, 1.0], "Si in a cycle": [0, 0, 0, 0, 2.0, 2.5], "Co from the precursor alone, with no sink for its carbon": [0, 0, 0, 0, 0.023, 0, 0], "Co from the precursor alone, if its residues can form solids, and its carbon graphite, with no barrier": [0, 0, 0, 0, 0.025, 0, 0.0055], "still_changing_in_the_last_cycle": "300 to 325 °C", "earlier_cycles_that_did_grow_where_the_last_doesn't,_if_ten_or_more": {"325 °C": 64}, "C left in broken ligands by its first dose": [12, 9.6, 15, 18, 18, 17, 16], "at_325_°C_where_the_cycles_give_no_growth": {"left_on_each_nm2": {"CHCHC*": 3.5, "CHCHCHC*": 1.0, "Co(cyclo[CCHCHCHCH])*": 0.31}, "most_limiting_step": "Co(cyclo[CCHCHCHCH])* → Co* + cyclo[CCHCHCHCH]*, in the dose and purge of SiH2Cl2. Its barrier on the bare face is 2.02 eV. Made ten times faster both ways, it raises the growth a few cycles later from 0.077 to 0.51, the most of 25 tried that pile up no residue. Over the last 20 of 200 more cycles the mean growth is 0.52 with that haste, and 0.00028 without. It makes a bare adatom, which real growth may not need."}}, "r²SCAN+rVV10": {"°C": [100, 150, 200, 250, 300, 350, 400], "Co in a cycle": [0, 0, 0, 0, 0, 0.0094], "Si in a cycle": [0, 0, 0, 0, 0, 0.019], "Co from the precursor alone, with no sink for its carbon": [0, 0, 0, 0, 0, 0, 0.021], "Co from the precursor alone, if its residues can form solids, and its carbon graphite, with no barrier": [0, 0, 0, 0, 0, 0, 0.022], "still_changing_in_the_last_cycle": "375 °C", "earlier_cycles_that_did_grow_where_the_last_doesn't,_if_ten_or_more": {"400 °C": 18}, "C left in broken ligands by its first dose": [9.1, 12, 12, 14, 17, 17, 17], "at_400_°C_where_the_cycles_give_no_growth": {"most_limiting_step": "Co(cyclo[CCHCHCHCH])* → Co* + cyclo[CCHCHCHCH]*, in the dose and purge of SiH2Cl2. Its barrier on the bare face is 2.31 eV. Made ten times faster both ways, it raises the growth a few cycles later from 0.076 to 0.22, the most of 29 tried that pile up no residue. Over the last 20 of 200 more cycles the mean growth is 0.36 with that haste, and 0.076 without. It makes a bare adatom, which real growth may not need."}}, "optB88-vdW": {"outcomes": {"50 to 75 °C": "no growth of CoSi", "100 to 250 °C": "no growth of CoSi, with solid C favoured", "275 °C": "no growth of CoSi, with solid SiC favoured", "300 to 475 °C": "self-limited growth, off the film's composition, with solid C favoured", "500 to 550 °C": "self-limited growth, off the film's composition; the precursor by itself deposits more if its residues can form Co3C (which is unstable to its elements at 300 °C, and so stands for an impure film)", "575 to 650 °C": "self-limited growth, off the film's composition; a dose converts or removes nearly all of the main solid within reach, so the amounts may depend on that assumed depth; the precursor by itself deposits more if its residues can form Co3C (which is unstable to its elements at 300 °C, and so stands for an impure film)"}, "°C": [100, 150, 200, 250, 300, 350, 400], "Co in a cycle": [0, 0, 0, 0.0099, 0.16, 2.5, 3.9], "Si in a cycle": [0, 0, 0, 0.02, 0.32, 5.0, 7.8], "Co from the precursor alone, with no sink for its carbon": [0, 0, 0, 0, 0.0051, 0, 0], "Co from the precursor alone, if its residues can form solids, and its carbon graphite, with no barrier": [0, 0, 0, 0, 0.0084, 0, 5.1], "still_changing_in_the_last_cycle": "275 to 300 °C", "C left in broken ligands by its first dose": [11, 7.9, 14, 17, 17, 16, 16], "at_275_°C_where_the_cycles_give_no_growth": {"left_on_each_nm2": {"CHCHC*": 2.2, "Co(cyclo[CCHCHCHCH])*": 1.9, "SiCl*": 0.064}, "most_limiting_step": "Co(cyclo[CCHCHCHCH])* → Co* + cyclo[CCHCHCHCH]*, in the dose and purge of CoCp(CO)2. Its barrier on the bare face is 1.92 eV. Made ten times faster both ways, it raises the growth a few cycles later from 0.071 to 0.43, the most of 23 tried that pile up no residue. Over the last 20 of 200 more cycles the mean growth is 0.12 with that haste, and 0.046 without. It makes a bare adatom, which real growth may not need."}}, "RPBE": {"outcomes": {"50 °C": "no growth of CoSi", "75 to 225 °C": "no growth of CoSi, with solid C favoured", "250 to 325 °C": "self-limited growth, off the film's composition, with solid C favoured", "350 to 650 °C": "self-limited growth, off the film's composition"}, "°C": [100, 150, 200, 250, 300, 350, 400], "Co in a cycle": [0, 0, 0.046, 0.25, 1.7, 2.8, 3.1], "Si in a cycle": [0.005, 0.0073, 0.093, 0.49, 3.4, 5.7, 6.2], "Co from the precursor alone, with no sink for its carbon": [0.0062, 0, 0, 0.0054, 0.0059, 0.0053, 0.01], "Co from the precursor alone, if its residues can form solids, and its carbon graphite, with no barrier": [0.0062, 0, 0.0094, 0.024, 0, 2.9, 16], "still_changing_in_the_last_cycle": "125 and 200 to 250 °C", "earlier_cycles_that_did_grow_where_the_last_doesn't,_if_ten_or_more": {"225 °C": 57}, "C left in broken ligands by its first dose": [7.3, 6.8, 11, 12, 10], "at_225_°C_where_the_cycles_give_no_growth": {"left_on_each_nm2": {"CHCHC*": 2.9, "CHCHCCCH*": 0.58, "cyclo[CCCHCHCH]*": 0.31}, "most_limiting_step": "cyclo[CCHCHCHCH]* + H* → (Cp)*, in the dose and purge of SiH2Cl2. Its barrier on the bare face is 1.02 eV. Made ten times faster both ways, it raises the growth a few cycles later from 0.12 to 0.68, the most of 20 tried that pile up no residue. Over the last 20 of 200 more cycles the mean growth is 0.43 with that haste, and 0.07 without."}}, "rev-vdW-DF2, if every adsorbate crowds every other": {"50 to 75 °C": "no growth of CoSi", "100 to 375 °C": "no growth of CoSi, with solid C favoured", "400 to 475 °C": "self-limited growth, off the film's composition, with solid C favoured", "500 to 525 °C": "unlimited growth, off the film's composition, with solid C favoured; the precursor by itself deposits more if its residues can form Co3C (which is unstable to its elements at 300 °C, and so stands for an impure film)", "550 to 575 °C": "growth, off the film's composition; the deposit rises steeply with a longer dose of CoCp(CO)2, to several layers; the precursor by itself deposits more if its residues can form Co3C (which is unstable to its elements at 300 °C, and so stands for an impure film)", "600 to 650 °C": "unlimited growth, off the film's composition, with solid C favoured; a dose converts or removes nearly all of the main solid within reach, so the amounts may depend on that assumed depth; the precursor by itself deposits more if its residues can form Co3C (which is unstable to its elements at 300 °C, and so stands for an impure film)"}, "rev-vdW-DF2, if a metal atom can join or leave the film with one halogen, as at a kink": {"50 °C": "no growth of CoSi", "75 °C": "no growth of CoSi, with solid SiC favoured", "100 to 325 °C": "no growth of CoSi, with solid C favoured", "350 to 550 °C": "self-limited growth, off the film's composition, with solid C favoured", "575 to 650 °C": "self-limited growth, off the film's composition, with solid C favoured; a dose converts or removes nearly all of the main solid within reach, so the amounts may depend on that assumed depth"}}, "one_simulated_cycle": {"about": "Cycle 10 of rev-vdW-DF2's simulation at 375 °C, on each nm². Only the largest amounts are given.", "doses": [{"dose": "CoCp(CO)2", "gases_given_off_less_taken_up": {"CO(g)": 2.4, "C2H2(g)": 1.4, "H2(g)": 0.26}, "left_after_its_purge": {"Si*": 13, "C2*": 1.7, "CHCHC*": 1.3, "CHCHCHC*": 0.67, "cyclo[CCCHCHCH]*": 0.5, "CHCHCCCH*": 0.42}, "change_in_solids": {"CoSi(s)": 1.9, "CoSi2(s)": -0.88}}, {"dose": "SiH2Cl2", "gases_given_off_less_taken_up": {"SiH2Cl2(g)": -9400, "H2(g)": 9400, "SiCl2(g)": 9400, "SiHCl3(g)": 3.7, "HCl(g)": 1.1, "C2H2(g)": 0.6, "CpH(g)": 0.42}, "left_after_its_purge": {"Si*": 13, "C2*": 2.0, "CHCHCHC*": 0.67, "cyclo[CCCHCHCH]*": 0.53, "CHCHCCCH*": 0.45, "CHCHC*": 0.31}, "change_in_solids": {"CoSi2(s)": 2.1, "CoSi(s)": -1.9}}]}, "simulated_window_up_to_400_°C": {"rev-vdW-DF2": "none", "r²SCAN+rVV10": "none", "optB88-vdW": "none", "RPBE": "none", "agreement": "No functional has one.", "rev-vdW-DF2, if every adsorbate crowds every other": "none", "rev-vdW-DF2, if a metal atom can join or leave the film with one halogen, as at a kink": "none", "self-limited growth, without the window's other conditions": {"rev-vdW-DF2": "350 to 400 °C", "r²SCAN+rVV10": "none", "optB88-vdW": "300 to 400 °C", "RPBE": "250 to 400 °C"}}}